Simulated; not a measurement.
{"formula": "Nb3V3Rh2", "space_group": "Pmm2", "property": "optical response and colour of a metal", "method": {"name": "r²SCAN", "program": "dft", "known_error": "In our tests on 21 metals, its reflectance near 633 nm missed the measured one by 4 percentage points in the median, but by 19 to 28 in copper, TiN and AuAl₂, and in an earlier test by 38 in VN."}, "notes": ["The spectrum is that of independent particles, without local fields or spin–orbit coupling. The free electrons' damping isn't calculated, but taken as 0.1 eV. The transitions between bands are smeared by 0.1 eV, and their lifetimes, which would smooth peaks and dips, are left out.", "A reflectance is a flat surface's at normal incidence, and the colour is that of its mirror reflection in daylight. They and ε are means over polarisations. The film is free-standing and has that mean ε, and the sunlight is AM1.5G. The sphere is far smaller than the wavelength, and a value for a range is a mean over photon energy.", "The lowest plasmon is taken as the first energy at which ε₁ rises through zero with an ε₂ under 2, or under 5 if that zero is sharp. The strongest peak of energy loss can lie far higher. Over 8 eV ε₁ often grazes zero, so the plasmon can be many eV wide, and another zero could have counted. Its energy hasn't been tested against measurement."], "values": {"unscreened_plasma_energy_of_free_electrons_eV": 3.6, "least_unscreened_plasma_energy_over_polarisations_eV": 3.4, "polarisation_of_plasmon_and_onset": "along b", "lowest_plasmon_eV": 10.84, "interband_onset_eV": null, "reflectance_percent": {"450 nm": 63, "550 nm": 68, "633 nm": 69, "650 nm": 68}, "permittivity_at_633_nm": {"ε1": -9.8, "ε2": 42}, "interband_ε2": {"0.5 eV": 111, "0.75 eV": 86, "1 eV": 62, "1.25 eV": 57, "1.5 eV": 56, "2 eV": 41, "3 eV": 17, "5 eV": 12}, "plasmonic_quality_−ε1/ε2_at_633_nm": 0.23, "colour_CIELAB": {"L*": 86, "a*": -1, "b*": 5, "C*": 5}, "sunlight_absorbed_by_an_opaque_piece_percent": 32, "daylight_through_a_10_nm_film_percent": 11, "width_of_hyperbolic_range_eV": 0.0, "absorption_of_a_small_sphere_in_water_um2_per_um3": {"400 to 700 nm": 10, "700 to 1350 nm": 2.6}, "mean_interband_ε2_from_800_to_2500_nm": 71}, "structure": {"cell": {"a": 4.939, "b": 5.013, "c": 4.945}, "sites": [["Nb", "1a", 0, 0, 0], ["Nb", "2h", 0.5, 0.2516, 0.2631], ["V", "1a", 0, 0, 0.5061], ["V", "2f", 0.248, 0.5, 0.7556], ["Rh", "1b", 0, 0.5, 0.2616], ["Rh", "1c", 0.5, 0, 0.7562]], "relaxed_in": "r²SCAN", "starting_structure": "a calculated one from the Open Quantum Materials Database"}, "ground_state": {"method": "r²SCAN", "program": "dft", "energy_above_hull_meV_per_atom": 69, "magnetic_order": "none"}, "notes_on_the_results": {"notes": ["The free electrons' plasma energy is 3.60 eV (3.4 along a, 3.8 along b and 3.6 along c). The plasmon is given for light polarised along b, where the crystal conducts best. That polarisation's ε₁ first rises through zero at 0.90 eV, but with an ε₂ of 70 that is too damped to count as a plasmon. The lowest zero that is sharp, or has little loss, is the plasmon at 10.84 eV.", "For light polarised along b, the ε₂ of the transitions between bands is already over 1 at 0.3 eV, the lowest energy that is looked at, so no onset is given. A clear window, in which it stays under 1 just above the plasmon, is looked for only where the plasmon lies under 5 eV.", "At 633 nm, depending on the polarisation, it reflects 66% along a, 71% along b and 69% along c, a contrast of 5 points.", "The absorption of a small sphere of it in water has no strong, clear peak between 0.5 and 5 eV, but rises to 42 μm² per μm³ by 5 eV. The sphere's plasmon needs ε₁ near −3.5 and a small ε₂.", "From 0.36 eV to 0.75 eV, ε₁ is negative for one polarisation and positive for another, and that is the widest of several such stretches. But to count as hyperbolic it has to be larger in size than ε₂ in both, and no such range is 0.05 eV wide. Within that stretch it comes nearest at 0.41 eV, where ε is 14 + 116i along a, −18 + 161i along b and 8.5 + 134i along c."]}, "run_times": {"this_property": ["r²SCAN single point with independent-particle optics (8 atoms, 490 k-points, 245-point k-mesh for the optics, 135 bands, k·p interpolation between the k-points): 2.1 min on 4 vCPUs (Intel Xeon)."]}}